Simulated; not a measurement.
{"formula": "K3PaGe2Te6", "space_group": "C2/m", "property": "band gap", "method": {"name": "HSE06, without phonons or spin–orbit coupling, but for the values that name the coupling", "program": "dft", "known_error": "In our three tests on gaps that end in an empty f level, HSE06 without spin–orbit coupling lay 0 to 1.1 eV above the measured optical gap."}, "notes": ["The change that spin–orbit coupling makes to the gap is from HSE06 made self-consistent with it.", "Coordinates of k are in the reciprocal axes of the conventional cell.", "The remaining notes are on the crystal's structure and ground state.", "Few compounds of Pa have been made, so a missing competing phase is likelier than usual."], "structure": {"cell": {"a": 7.675, "b": 13.291, "c": 8.369, "beta": 107.77}, "sites": [["K", "2a", 0, 0, 0], ["K", "4g", 0, 0.3314, 0], ["Pa", "2d", 0, 0.5, 0.5], ["Ge", "4h", 0, 0.1663, 0.5], ["Te", "4i", 0.2354, 0, 0.7016], ["Te", "8j", 0.2329, 0.334, 0.7011]], "relaxed_in": "r²SCAN+rVV10", "starting_structure": "a calculated one from the Alexandria database"}, "values": {"band_gap_eV": 1.83, "gap_type": "indirect", "valence_top_at": "zone-boundary point k = (0, 0, 0.5)", "conduction_bottom_at": "zone-boundary point k = (0, 1, 0.5)", "least_direct_gap_eV": 1.89, "least_direct_gap_at": "zone-boundary point k = (0, 0, 0.5)", "band_gap_with_spin_orbit_eV": 1.68, "least_direct_gap_with_spin_orbit_eV": 1.74}, "ground_state": {"method": "r²SCAN+rVV10", "program": "dft", "energy_above_hull_meV_per_atom": 20, "band_gap_eV": 1.18, "band_gap_with_spin_orbit_eV": 1.0, "magnetic_order": "none"}, "run_times": {"this_property": ["HSE06 single point with band energies, 2 runs (12 atoms, bands at 4 k-points): 61 s (12 k-points) and 4.4 min (36 k-points) on 16 vCPUs (Intel Xeon).", "HSE06+SOC single point with band energies (12 atoms, 12 k-points, bands at 4 k-points): 5.2 min on 32 vCPUs (Intel Xeon).", "Together these used 4.2 vCPU-hours."]}}